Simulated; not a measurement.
{"material": "amorphous Nb₀.₉In₀.₁O₂.₄ on 4H-SiC", "family": "amorphous insulators on GaN and silicon carbide", "design": {"channel": "4H-SiC", "host": "Nb", "guest": "In", "share": 0.1, "nitrogen": 0}, "what": "one periodic stack of amorphous Nb₀.₉In₀.₁O₂.₄ and 4H-SiC(0001), with two interfaces", "formula": "In3Nb25C120H24O79Si120", "method": "Quenched from the melt with the learned potential PET-MAD, and partly relaxed in r²SCAN with the channel's inner planes held. The barriers use this stack's line-up, HSE06 edges for the channel, and dielectric-dependent PBE0 edges for the vibrating glass. The channel is two mirrored halves, whose backs are capped with hydrogen and face each other across a gap.", "check_against_measurements": {"summary": "Barriers for holes were compared with 18 photoemission values from three groups, mostly of simple oxides on GaN. A change of insulator within one group's values was 0.63 eV off, against 1.03 eV for predicting no change, but among the metal oxides alone it was hardly better than predicting no change. Barriers for electrons failed the same check (1.6 eV off, no better than no change), and oxynitrides, the interface's own dipole and the other properties are unchecked.", "properties": {"barrier for holes": {"bar": "missed, with an error in a change of 0.63 eV, where 0.5 was allowed and predicting no change gives 1.03", "least_change_taken_as_resolved": "0.65 eV"}}, "failed": {"barrier for electrons": "an error in a change of 1.63 eV, against a bar of 0.50 and 1.60 for predicting no change"}}, "known_limit": "Against 12 measured cases on GaN and SiC, ten of this method's conduction edges were within about 0.8 eV, as often high as low. MgO's was about 3 eV too low, and that of an oxide of Al and Ti 1.5 eV too high. So a change in the barrier for electrons between insulators was no better than predicting none.", "caveats": ["By our own rule, a cell is partly crystallised if its cations' strongest Bragg peak is over half a perfect crystal's. Glassy ones have 0.15 to 0.4 of it, and some lie between.", "The hybrid's gaps of these glasses can miss those of real films by about 2 eV either way. Silica's is 9.9 eV against a measured 8.9 (Afanas'ev and Stesmans, 2000), and MgO's barriers on GaN are 2.3 eV for holes and 0.1 for electrons, against a measured 1.2 and 2.8 (Supardan and colleagues, 2019)."], "quench_ps": 14.1, "partly_crystallised": false, "strongest_bragg_peak_of_the_cations": 0.433, "barriers_ev": {"electrons": -0.062, "holes": 2.156}, "r2scan_gap_at_one_k_point_ev": 2.005, "largest_force_left_ev_angstrom": 0.097, "structure_from_learned_potential": {"lattice_angstrom": [[9.228, 5.328, 0.0], [-9.228, 5.328, 0.0], [0.0, 0.0, 48.216]], "sites_fractional": [["Si", 0.9988, 0.503, 0.5685], ["Si", 0.1625, 0.8298, 0.5692], ["Si", 0.9988, 0.0023, 0.5675], ["Si", 0.1665, 0.3333, 0.5689], ["Si", 0.3277, 0.6679, 0.5689], ["Si", 0.3287, 0.1656, 0.5689], ["Si", 0.4987, 0.5059, 0.5687], ["Si", 0.6672, 0.8359, 0.5677], ["Si", 0.5, 0.0017, 0.5684], ["Si", 0.664, 0.3329, 0.5688], ["Si", 0.8289, 0.6675, 0.5682], ["Si", 0.8306, 0.1677, 0.5677], ["C", 0.1639, 0.6671, 0.5545], ["C", 0.3311, 0.9996, 0.5562], ["C", 0.165, 0.1671, 0.5549], ["C", 0.3314, 0.5016, 0.5557], ["C", 0.4985, 0.834, 0.5559], ["C", 0.4973, 0.3354, 0.5567], ["C", 0.6646, 0.6683, 0.5547], ["C", 0.8327, 0.0024, 0.5547], ["C", 0.6653, 0.1685, 0.5548], ["C", 0.8299, 0.5006, 0.5559], ["C", 0.9973, 0.834, 0.5559], ["C", 0.9991, 0.3345, 0.5561], ["Si", 0.1663, 0.6667, 0.5161], ["Si", 0.3328, 0.9996, 0.5167], ["Si", 0.1665, 0.1668, 0.5161], ["Si", 0.3329, 0.5003, 0.5165], ["Si", 0.4995, 0.8333, 0.5165], ["Si", 0.4994, 0.3338, 0.5167], ["Si", 0.6661, 0.6667, 0.5159], ["Si", 0.8333, 0.0005, 0.5159], ["Si", 0.6665, 0.1671, 0.516], ["Si", 0.8327, 0.5001, 0.5165], ["Si", 0.9995, 0.8332, 0.5164], ["Si", 0.0001, 0.3337, 0.5166], ["C", 0.1667, 0.5, 0.5032], ["C", 0.3333, 0.8333, 0.5032], ["C", 0.1667, 1.0, 0.5032], ["C", 0.3333, 0.3333, 0.5032], ["C", 0.5, 0.6667, 0.5032], ["C", 0.5, 0.1667, 0.5032], ["C", 0.6667, 0.5, 0.5032], ["C", 0.8333, 0.8333, 0.5032], ["C", 0.6667, 1.0, 0.5032], ["C", 0.8333, 0.3333, 0.5032], ["C", 0.0, 0.6667, 0.5032], ["C", 0.0, 0.1667, 0.5032], ["Si", 0.1667, 0.5, 0.4639], ["Si", 0.3333, 0.8333, 0.4639], ["Si", 0.1667, 1.0, 0.4639], ["Si", 0.3333, 0.3333, 0.4639], ["Si", 0.5, 0.6667, 0.4639], ["Si", 0.5, 0.1667, 0.4639], ["Si", 0.6667, 0.5, 0.4639], ["Si", 0.8333, 0.8333, 0.4639], ["Si", 0.6667, 1.0, 0.4639], ["Si", 0.8333, 0.3333, 0.4639], ["Si", 0.0, 0.6667, 0.4639], ["Si", 0.0, 0.1667, 0.4639], ["C", 0.1667, 0.6667, 0.4508], ["C", 0.3333, 0.0, 0.4508], ["C", 0.1667, 0.1667, 0.4508], ["C", 0.3333, 0.5, 0.4508], ["C", 0.5, 0.8333, 0.4508], ["C", 0.5, 0.3333, 0.4508], ["C", 0.6667, 0.6667, 0.4508], ["C", 0.8333, 0.0, 0.4508], ["C", 0.6667, 0.1667, 0.4508], ["C", 0.8333, 0.5, 0.4508], ["C", 0.0, 0.8333, 0.4508], ["C", 0.0, 0.3333, 0.4508], ["Si", 0.1667, 0.6667, 0.4117], ["Si", 0.3333, 0.0, 0.4117], ["Si", 0.1667, 0.1667, 0.4117], ["Si", 0.3333, 0.5, 0.4117], ["Si", 0.5, 0.8333, 0.4117], ["Si", 0.5, 0.3333, 0.4117], ["Si", 0.6667, 0.6667, 0.4117], ["Si", 0.8333, 0.0, 0.4117], ["Si", 0.6667, 0.1667, 0.4117], ["Si", 0.8333, 0.5, 0.4117], ["Si", 0.0, 0.8333, 0.4117], ["Si", 0.0, 0.3333, 0.4117], ["C", 1.0, 0.5, 0.3988], ["C", 0.1667, 0.8333, 0.3988], ["C", 0.0, 0.0, 0.3988], ["C", 0.1667, 0.3333, 0.3988], ["C", 0.3333, 0.6667, 0.3988], ["C", 0.3333, 0.1667, 0.3988], ["C", 0.5, 0.5, 0.3988], ["C", 0.6667, 0.8333, 0.3988], ["C", 0.5, 1.0, 0.3988], ["C", 0.6667, 0.3333, 0.3988], ["C", 0.8333, 0.6667, 0.3988], ["C", 0.8333, 0.1667, 0.3988], ["Si", 1.0, 0.5, 0.3595], ["Si", 0.1667, 0.8333, 0.3595], ["Si", 0.0, 0.0, 0.3595], ["Si", 0.1667, 0.3333, 0.3595], ["Si", 0.3333, 0.6667, 0.3595], ["Si", 0.3333, 0.1667, 0.3595], ["Si", 0.5, 0.5, 0.3595], ["Si", 0.6667, 0.8333, 0.3595], ["Si", 0.5, 1.0, 0.3595], ["Si", 0.6667, 0.3333, 0.3595], ["Si", 0.8333, 0.6667, 0.3595], ["Si", 0.8333, 0.1667, 0.3595], ["C", 0.1667, 0.6667, 0.3464], ["C", 0.3333, 0.0, 0.3464], ["C", 0.1667, 0.1667, 0.3464], ["C", 0.3333, 0.5, 0.3464], ["C", 0.5, 0.8333, 0.3464], ["C", 0.5, 0.3333, 0.3464], ["C", 0.6667, 0.6667, 0.3464], ["C", 0.8333, 0.0, 0.3464], ["C", 0.6667, 0.1667, 0.3464], ["C", 0.8333, 0.5, 0.3464], ["C", 0.0, 0.8333, 0.3464], ["C", 0.0, 0.3333, 0.3464], ["H", 0.1667, 0.6667, 0.3242], ["H", 0.3333, 0.0, 0.3242], ["H", 0.1667, 0.1667, 0.3242], ["H", 0.3333, 0.5, 0.3242], ["H", 0.5, 0.8333, 0.3242], ["H", 0.5, 0.3333, 0.3242], ["H", 0.6667, 0.6667, 0.3242], ["H", 0.8333, 0.0, 0.3242], ["H", 0.6667, 0.1667, 0.3242], ["H", 0.8333, 0.5, 0.3242], ["H", 0.0, 0.8333, 0.3242], ["H", 0.0, 0.3333, 0.3242], ["Si", 0.0027, 0.5053, 0.9997], ["Si", 0.1694, 0.8436, 0.9988], ["Si", 0.0006, 0.0015, 0.0004], ["Si", 0.1627, 0.3393, 0.9976], ["Si", 0.3426, 0.6771, 0.9984], ["Si", 0.3358, 0.1715, 0.0005], ["Si", 0.5004, 0.4991, 0.9993], ["Si", 0.6704, 0.8373, 0.0013], ["Si", 0.5056, 0.0045, 0.0001], ["Si", 0.6661, 0.3334, 0.0013], ["Si", 0.8336, 0.6718, 0.9997], ["Si", 0.8323, 0.1719, 0.0005], ["C", 0.1716, 0.6743, 0.0111], ["C", 0.3373, 0.0047, 0.0126], ["C", 0.1669, 0.172, 0.0118], ["C", 0.3335, 0.5036, 0.011], ["C", 0.5045, 0.8386, 0.0136], ["C", 0.5007, 0.3357, 0.0137], ["C", 0.6658, 0.6674, 0.0129], ["C", 0.8362, 0.005, 0.013], ["C", 0.6672, 0.169, 0.0143], ["C", 0.8346, 0.5043, 0.0121], ["C", 0.0009, 0.8357, 0.0133], ["C", 0.0002, 0.3379, 0.013], ["Si", 0.1678, 0.6683, 0.0513], ["Si", 0.3341, 0.0007, 0.052], ["Si", 0.1665, 0.1681, 0.0517], ["Si", 0.333, 0.5005, 0.0513], ["Si", 0.5005, 0.834, 0.0524], ["Si", 0.4999, 0.3336, 0.0525], ["Si", 0.6662, 0.6664, 0.0521], ["Si", 0.834, 0.001, 0.0523], ["Si", 0.6665, 0.1667, 0.0527], ["Si", 0.8338, 0.5009, 0.0519], ["Si", 0.0002, 0.8335, 0.0522], ["Si", 0.0003, 0.3341, 0.052], ["C", 0.1667, 0.5, 0.0652], ["C", 0.3333, 0.8333, 0.0652], ["C", 0.1667, 1.0, 0.0652], ["C", 0.3333, 0.3333, 0.0652], ["C", 0.5, 0.6667, 0.0652], ["C", 0.5, 0.1667, 0.0652], ["C", 0.6667, 0.5, 0.0652], ["C", 0.8333, 0.8333, 0.0652], ["C", 0.6667, 1.0, 0.0652], ["C", 0.8333, 0.3333, 0.0652], ["C", 0.0, 0.6667, 0.0652], ["C", 0.0, 0.1667, 0.0652], ["Si", 0.1667, 0.5, 0.1044], ["Si", 0.3333, 0.8333, 0.1044], ["Si", 0.1667, 1.0, 0.1044], ["Si", 0.3333, 0.3333, 0.1044], ["Si", 0.5, 0.6667, 0.1044], ["Si", 0.5, 0.1667, 0.1044], ["Si", 0.6667, 0.5, 0.1044], ["Si", 0.8333, 0.8333, 0.1044], ["Si", 0.6667, 1.0, 0.1044], ["Si", 0.8333, 0.3333, 0.1044], ["Si", 0.0, 0.6667, 0.1044], ["Si", 0.0, 0.1667, 0.1044], ["C", 0.1667, 0.6667, 0.1175], ["C", 0.3333, 0.0, 0.1175], ["C", 0.1667, 0.1667, 0.1175], ["C", 0.3333, 0.5, 0.1175], ["C", 0.5, 0.8333, 0.1175], ["C", 0.5, 0.3333, 0.1175], ["C", 0.6667, 0.6667, 0.1175], ["C", 0.8333, 0.0, 0.1175], ["C", 0.6667, 0.1667, 0.1175], ["C", 0.8333, 0.5, 0.1175], ["C", 0.0, 0.8333, 0.1175], ["C", 0.0, 0.3333, 0.1175], ["Si", 0.1667, 0.6667, 0.1567], ["Si", 0.3333, 0.0, 0.1567], ["Si", 0.1667, 0.1667, 0.1567], ["Si", 0.3333, 0.5, 0.1567], ["Si", 0.5, 0.8333, 0.1567], ["Si", 0.5, 0.3333, 0.1567], ["Si", 0.6667, 0.6667, 0.1567], ["Si", 0.8333, 0.0, 0.1567], ["Si", 0.6667, 0.1667, 0.1567], ["Si", 0.8333, 0.5, 0.1567], ["Si", 0.0, 0.8333, 0.1567], ["Si", 0.0, 0.3333, 0.1567], ["C", 1.0, 0.5, 0.1696], ["C", 0.1667, 0.8333, 0.1696], ["C", 0.0, 0.0, 0.1696], ["C", 0.1667, 0.3333, 0.1696], ["C", 0.3333, 0.6667, 0.1696], ["C", 0.3333, 0.1667, 0.1696], ["C", 0.5, 0.5, 0.1696], ["C", 0.6667, 0.8333, 0.1696], ["C", 0.5, 1.0, 0.1696], ["C", 0.6667, 0.3333, 0.1696], ["C", 0.8333, 0.6667, 0.1696], ["C", 0.8333, 0.1667, 0.1696], ["Si", 1.0, 0.5, 0.2089], ["Si", 0.1667, 0.8333, 0.2089], ["Si", 0.0, 0.0, 0.2089], ["Si", 0.1667, 0.3333, 0.2089], ["Si", 0.3333, 0.6667, 0.2089], ["Si", 0.3333, 0.1667, 0.2089], ["Si", 0.5, 0.5, 0.2089], ["Si", 0.6667, 0.8333, 0.2089], ["Si", 0.5, 1.0, 0.2089], ["Si", 0.6667, 0.3333, 0.2089], ["Si", 0.8333, 0.6667, 0.2089], ["Si", 0.8333, 0.1667, 0.2089], ["C", 0.1667, 0.6667, 0.222], ["C", 0.3333, 0.0, 0.222], ["C", 0.1667, 0.1667, 0.222], ["C", 0.3333, 0.5, 0.222], ["C", 0.5, 0.8333, 0.222], ["C", 0.5, 0.3333, 0.222], ["C", 0.6667, 0.6667, 0.222], ["C", 0.8333, 0.0, 0.222], ["C", 0.6667, 0.1667, 0.222], ["C", 0.8333, 0.5, 0.222], ["C", 0.0, 0.8333, 0.222], ["C", 0.0, 0.3333, 0.222], ["H", 0.1667, 0.6667, 0.2442], ["H", 0.3333, 0.0, 0.2442], ["H", 0.1667, 0.1667, 0.2442], ["H", 0.3333, 0.5, 0.2442], ["H", 0.5, 0.8333, 0.2442], ["H", 0.5, 0.3333, 0.2442], ["H", 0.6667, 0.6667, 0.2442], ["H", 0.8333, 0.0, 0.2442], ["H", 0.6667, 0.1667, 0.2442], ["H", 0.8333, 0.5, 0.2442], ["H", 0.0, 0.8333, 0.2442], ["H", 0.0, 0.3333, 0.2442], ["O", 0.8918, 0.7084, 0.9106], ["Nb", 0.467, 0.3529, 0.9336], ["O", 0.4236, 0.7223, 0.9107], ["In", 0.3105, 0.5122, 0.6295], ["O", 0.6665, 0.5375, 0.6543], ["O", 0.5008, 0.4796, 0.9656], ["O", 0.399, 0.4919, 0.8562], ["Nb", 0.8511, 0.0235, 0.6267], ["O", 0.6541, 0.5685, 0.7564], ["O", 0.2049, 0.0265, 0.762], ["Nb", 0.7905, 0.478, 0.6759], ["O", 0.6888, 0.0333, 0.6479], ["O", 0.808, 0.7238, 0.7187], ["O", 0.6821, 0.8424, 0.967], ["O", 0.1728, 0.8778, 0.9655], ["O", 0.2075, 0.8836, 0.7122], ["O", 0.2184, 0.912, 0.9123], ["Nb", 0.2379, 0.2209, 0.7724], ["O", 0.5075, 0.5335, 0.6032], ["Nb", 0.5937, 0.4031, 0.7882], ["Nb", 0.6724, 0.6651, 0.6286], ["Nb", 0.6232, 0.6914, 0.7307], ["O", 0.689, 0.8434, 0.6015], ["O", 0.773, 0.4261, 0.7651], ["O", 0.656, 0.3161, 0.6028], ["O", 0.4548, 0.9115, 0.6837], ["O", 0.4841, 0.2837, 0.7525], ["O", 0.819, 0.1802, 0.9669], ["Nb", 0.3012, 0.974, 0.6791], ["O", 0.473, 0.4838, 0.9098], ["Nb", 0.1019, 0.6565, 0.6315], ["Nb", 0.0521, 0.4156, 0.9351], ["O", 0.8684, 0.3005, 0.9204], ["O", 0.5625, 0.7757, 0.7591], ["O", 0.0874, 0.5904, 0.9141], ["Nb", 0.4885, 0.8818, 0.7784], ["In", 0.2322, 0.7397, 0.8295], ["O", 0.0068, 0.1504, 0.6466], ["O", 0.4257, 0.9426, 0.7475], ["O", 0.4331, 0.7499, 0.8115], ["O", 0.999, 0.9905, 0.9661], ["O", 0.8194, 0.1549, 0.6021], ["O", 0.8943, 0.2674, 0.8197], ["O", 0.6586, 0.8493, 0.7036], ["O", 0.7602, 0.3146, 0.6579], ["O", 0.3125, 0.1615, 0.6027], ["Nb", 0.6206, 0.1672, 0.6296], ["O", 0.9986, 0.5125, 0.6019], ["O", 0.6531, 0.3155, 0.9677], ["O", 0.0715, 0.1702, 0.7864], ["O", 0.9645, 0.3474, 0.7632], ["O", 0.1835, 0.0384, 0.658], ["Nb", 0.5806, 0.8591, 0.6708], ["O", 0.5252, 0.0056, 0.9657], ["O", 0.0088, 0.7178, 0.7565], ["O", 0.3165, 0.3409, 0.6501], ["O", 0.0076, 0.5036, 0.9657], ["O", 0.009, 0.9787, 0.9181], ["O", 0.6272, 0.5586, 0.8099], ["O", 0.1592, 0.5433, 0.6496], ["Nb", 0.6825, 0.1936, 0.9396], ["O", 0.4688, 0.1216, 0.6506], ["Nb", 0.1977, 0.1736, 0.6327], ["O", 0.1759, 0.4072, 0.9066], ["O", 0.1464, 0.8098, 0.6023], ["O", 0.3001, 0.873, 0.7932], ["O", 0.1422, 0.3479, 0.9634], ["Nb", 0.3362, 0.5512, 0.8861], ["O", 0.9975, 0.0167, 0.602], ["O", 0.503, 0.685, 0.6495], ["O", 0.1034, 0.5593, 0.8062], ["O", 0.3922, 0.2949, 0.8003], ["O", 0.1776, 0.3276, 0.6026], ["Nb", 0.2176, 0.8656, 0.7529], ["O", 0.8293, 0.6885, 0.9658], ["O", 0.3332, 0.1754, 0.9663], ["O", 0.3776, 0.7065, 0.9649], ["O", 0.6913, 0.8126, 0.9188], ["O", 0.6505, 0.4277, 0.7055], ["O", 0.6585, 0.0536, 0.7858], ["O", 0.8057, 0.6649, 0.6023], ["Nb", 0.8017, 0.2602, 0.7907], ["O", 0.3814, 0.1719, 0.6976], ["O", 0.3127, 0.666, 0.6022], ["O", 0.7806, 0.8486, 0.6493], ["Nb", 0.0717, 0.7379, 0.8972], ["O", 0.6605, 0.3008, 0.8088], ["O", 0.5858, 0.279, 0.9192], ["Nb", 0.1455, 0.5003, 0.7742], ["Nb", 0.4394, 0.3316, 0.7189], ["O", 0.2896, 0.1998, 0.9185], ["O", 0.9204, 0.5327, 0.7073], ["Nb", 0.8456, 0.8229, 0.9369], ["O", 0.4753, 0.5399, 0.7122], ["O", 0.2289, 0.6674, 0.7534], ["O", 0.255, 0.2914, 0.7344], ["O", 0.2959, 0.458, 0.7819], ["O", 0.6115, 0.0196, 0.9193], ["O", 0.2693, 0.646, 0.8647], ["O", 0.0942, 0.7585, 0.8595], ["In", 0.4364, 0.5561, 0.816], ["Nb", 0.5358, 0.8381, 0.939], ["O", 0.2307, 0.8256, 0.6537], ["Nb", 0.1796, 0.0257, 0.9388], ["Nb", 0.8422, 0.5818, 0.7385], ["O", 0.5166, 0.0186, 0.6021], ["O", 0.9413, 0.6252, 0.6528]]}, "structure_after_r2scan": {"lattice_angstrom": [[9.228, 5.328, 0.0], [-9.228, 5.328, 0.0], [0.0, 0.0, 48.216]], "sites_fractional": [["Si", 0.9987, 0.4998, 0.5684], ["Si", 0.1629, 0.8272, 0.5691], ["Si", 0.9995, 0.9997, 0.5673], ["Si", 0.1665, 0.3299, 0.569], ["Si", 0.3272, 0.665, 0.569], ["Si", 0.3288, 0.1625, 0.5688], ["Si", 0.4992, 0.5029, 0.5686], ["Si", 0.6679, 0.8329, 0.5678], ["Si", 0.4996, 0.9982, 0.5682], ["Si", 0.6638, 0.3293, 0.5689], ["Si", 0.8297, 0.6646, 0.568], ["Si", 0.8305, 0.1646, 0.5679], ["C", 0.164, 0.6646, 0.5545], ["C", 0.3312, 0.997, 0.5562], ["C", 0.1654, 0.1647, 0.5549], ["C", 0.3316, 0.4992, 0.556], ["C", 0.4987, 0.8309, 0.5562], ["C", 0.4976, 0.3328, 0.5569], ["C", 0.6651, 0.6657, 0.5548], ["C", 0.8329, 0.9999, 0.5549], ["C", 0.6655, 0.1655, 0.5549], ["C", 0.8299, 0.4976, 0.556], ["C", 0.9976, 0.8316, 0.5559], ["C", 0.999, 0.3316, 0.5564], ["Si", 0.1663, 0.6663, 0.5161], ["Si", 0.3327, 0.9991, 0.5166], ["Si", 0.1665, 0.1664, 0.5161], ["Si", 0.3329, 0.4998, 0.5165], ["Si", 0.4995, 0.8326, 0.5165], ["Si", 0.4995, 0.3333, 0.5167], ["Si", 0.6661, 0.6663, 0.5159], ["Si", 0.8332, 0.0001, 0.5159], ["Si", 0.6666, 0.1666, 0.516], ["Si", 0.8326, 0.4995, 0.5164], ["Si", 0.9996, 0.8328, 0.5164], ["Si", 0.0, 0.333, 0.5166], ["C", 0.1667, 0.5, 0.5032], ["C", 0.3333, 0.8333, 0.5032], ["C", 0.1667, 1.0, 0.5032], ["C", 0.3333, 0.3333, 0.5032], ["C", 0.5, 0.6667, 0.5032], ["C", 0.5, 0.1667, 0.5032], ["C", 0.6667, 0.5, 0.5032], ["C", 0.8333, 0.8333, 0.5032], ["C", 0.6667, 1.0, 0.5032], ["C", 0.8333, 0.3333, 0.5032], ["C", 0.0, 0.6667, 0.5032], ["C", 0.0, 0.1667, 0.5032], ["Si", 0.1667, 0.5, 0.4639], ["Si", 0.3333, 0.8333, 0.4639], ["Si", 0.1667, 1.0, 0.4639], ["Si", 0.3333, 0.3333, 0.4639], ["Si", 0.5, 0.6667, 0.4639], ["Si", 0.5, 0.1667, 0.4639], ["Si", 0.6667, 0.5, 0.4639], ["Si", 0.8333, 0.8333, 0.4639], ["Si", 0.6667, 1.0, 0.4639], ["Si", 0.8333, 0.3333, 0.4639], ["Si", 0.0, 0.6667, 0.4639], ["Si", 0.0, 0.1667, 0.4639], ["C", 0.1667, 0.6667, 0.4508], ["C", 0.3333, 0.0, 0.4508], ["C", 0.1667, 0.1667, 0.4508], ["C", 0.3333, 0.5, 0.4508], ["C", 0.5, 0.8333, 0.4508], ["C", 0.5, 0.3333, 0.4508], ["C", 0.6667, 0.6667, 0.4508], ["C", 0.8333, 0.0, 0.4508], ["C", 0.6667, 0.1667, 0.4508], ["C", 0.8333, 0.5, 0.4508], ["C", 0.0, 0.8333, 0.4508], ["C", 0.0, 0.3333, 0.4508], ["Si", 0.1667, 0.6667, 0.4117], ["Si", 0.3333, 0.0, 0.4117], ["Si", 0.1667, 0.1667, 0.4117], ["Si", 0.3333, 0.5, 0.4117], ["Si", 0.5, 0.8333, 0.4117], ["Si", 0.5, 0.3333, 0.4117], ["Si", 0.6667, 0.6667, 0.4117], ["Si", 0.8333, 0.0, 0.4117], ["Si", 0.6667, 0.1667, 0.4117], ["Si", 0.8333, 0.5, 0.4117], ["Si", 0.0, 0.8333, 0.4117], ["Si", 0.0, 0.3333, 0.4117], ["C", 1.0, 0.5, 0.3988], ["C", 0.1667, 0.8333, 0.3988], ["C", 0.0, 0.0, 0.3988], ["C", 0.1667, 0.3333, 0.3988], ["C", 0.3333, 0.6667, 0.3988], ["C", 0.3333, 0.1667, 0.3988], ["C", 0.5, 0.5, 0.3988], ["C", 0.6667, 0.8333, 0.3988], ["C", 0.5, 1.0, 0.3988], ["C", 0.6667, 0.3333, 0.3988], ["C", 0.8333, 0.6667, 0.3988], ["C", 0.8333, 0.1667, 0.3988], ["Si", 1.0, 0.5, 0.3595], ["Si", 0.1667, 0.8333, 0.3595], ["Si", 0.0, 0.0, 0.3595], ["Si", 0.1667, 0.3333, 0.3595], ["Si", 0.3333, 0.6667, 0.3595], ["Si", 0.3333, 0.1667, 0.3595], ["Si", 0.5, 0.5, 0.3595], ["Si", 0.6667, 0.8333, 0.3595], ["Si", 0.5, 1.0, 0.3595], ["Si", 0.6667, 0.3333, 0.3595], ["Si", 0.8333, 0.6667, 0.3595], ["Si", 0.8333, 0.1667, 0.3595], ["C", 0.1667, 0.6667, 0.3464], ["C", 0.3333, 0.0, 0.3464], ["C", 0.1667, 0.1667, 0.3464], ["C", 0.3333, 0.5, 0.3464], ["C", 0.5, 0.8333, 0.3464], ["C", 0.5, 0.3333, 0.3464], ["C", 0.6667, 0.6667, 0.3464], ["C", 0.8333, 0.0, 0.3464], ["C", 0.6667, 0.1667, 0.3464], ["C", 0.8333, 0.5, 0.3464], ["C", 0.0, 0.8333, 0.3464], ["C", 0.0, 0.3333, 0.3464], ["H", 0.1667, 0.6667, 0.3242], ["H", 0.3333, 0.0, 0.3242], ["H", 0.1667, 0.1667, 0.3242], ["H", 0.3333, 0.5, 0.3242], ["H", 0.5, 0.8333, 0.3242], ["H", 0.5, 0.3333, 0.3242], ["H", 0.6667, 0.6667, 0.3242], ["H", 0.8333, 0.0, 0.3242], ["H", 0.6667, 0.1667, 0.3242], ["H", 0.8333, 0.5, 0.3242], ["H", 0.0, 0.8333, 0.3242], ["H", 0.0, 0.3333, 0.3242], ["Si", 0.0022, 0.5016, 0.9998], ["Si", 0.1692, 0.8399, 0.9992], ["Si", 0.0005, 0.9982, 0.0003], ["Si", 0.1628, 0.3351, 0.9987], ["Si", 0.3418, 0.6732, 0.9988], ["Si", 0.3347, 0.1675, 0.001], ["Si", 0.4996, 0.4954, 0.9995], ["Si", 0.67, 0.8346, 0.0009], ["Si", 0.506, 0.0018, 0.0002], ["Si", 0.6643, 0.3302, 0.0004], ["Si", 0.8333, 0.6682, 0.0001], ["Si", 0.8344, 0.1715, 0.0001], ["C", 0.1708, 0.671, 0.0111], ["C", 0.3374, 0.0017, 0.0128], ["C", 0.1664, 0.1684, 0.0121], ["C", 0.3335, 0.5008, 0.0114], ["C", 0.5042, 0.8357, 0.0135], ["C", 0.5003, 0.3325, 0.0138], ["C", 0.6655, 0.6651, 0.0129], ["C", 0.836, 0.0031, 0.0125], ["C", 0.6682, 0.1677, 0.0138], ["C", 0.8334, 0.5005, 0.0119], ["C", 0.0006, 0.8329, 0.0134], ["C", 0.0006, 0.3356, 0.0135], ["Si", 0.1677, 0.6676, 0.0514], ["Si", 0.3343, 0.0001, 0.0521], ["Si", 0.1663, 0.1672, 0.0518], ["Si", 0.3331, 0.5, 0.0514], ["Si", 0.5006, 0.8336, 0.0523], ["Si", 0.5, 0.333, 0.0525], ["Si", 0.666, 0.666, 0.0521], ["Si", 0.8339, 0.0008, 0.0521], ["Si", 0.6668, 0.1667, 0.0525], ["Si", 0.8332, 0.4999, 0.0518], ["Si", 0.0001, 0.833, 0.0522], ["Si", 0.0001, 0.3336, 0.0522], ["C", 0.1667, 0.5, 0.0652], ["C", 0.3333, 0.8333, 0.0652], ["C", 0.1667, 1.0, 0.0652], ["C", 0.3333, 0.3333, 0.0652], ["C", 0.5, 0.6667, 0.0652], ["C", 0.5, 0.1667, 0.0652], ["C", 0.6667, 0.5, 0.0652], ["C", 0.8333, 0.8333, 0.0652], ["C", 0.6667, 1.0, 0.0652], ["C", 0.8333, 0.3333, 0.0652], ["C", 0.0, 0.6667, 0.0652], ["C", 0.0, 0.1667, 0.0652], ["Si", 0.1667, 0.5, 0.1044], ["Si", 0.3333, 0.8333, 0.1044], ["Si", 0.1667, 1.0, 0.1044], ["Si", 0.3333, 0.3333, 0.1044], ["Si", 0.5, 0.6667, 0.1044], ["Si", 0.5, 0.1667, 0.1044], ["Si", 0.6667, 0.5, 0.1044], ["Si", 0.8333, 0.8333, 0.1044], ["Si", 0.6667, 1.0, 0.1044], ["Si", 0.8333, 0.3333, 0.1044], ["Si", 0.0, 0.6667, 0.1044], ["Si", 0.0, 0.1667, 0.1044], ["C", 0.1667, 0.6667, 0.1175], ["C", 0.3333, 0.0, 0.1175], ["C", 0.1667, 0.1667, 0.1175], ["C", 0.3333, 0.5, 0.1175], ["C", 0.5, 0.8333, 0.1175], ["C", 0.5, 0.3333, 0.1175], ["C", 0.6667, 0.6667, 0.1175], ["C", 0.8333, 0.0, 0.1175], ["C", 0.6667, 0.1667, 0.1175], ["C", 0.8333, 0.5, 0.1175], ["C", 0.0, 0.8333, 0.1175], ["C", 0.0, 0.3333, 0.1175], ["Si", 0.1667, 0.6667, 0.1567], ["Si", 0.3333, 0.0, 0.1567], ["Si", 0.1667, 0.1667, 0.1567], ["Si", 0.3333, 0.5, 0.1567], ["Si", 0.5, 0.8333, 0.1567], ["Si", 0.5, 0.3333, 0.1567], ["Si", 0.6667, 0.6667, 0.1567], ["Si", 0.8333, 0.0, 0.1567], ["Si", 0.6667, 0.1667, 0.1567], ["Si", 0.8333, 0.5, 0.1567], ["Si", 0.0, 0.8333, 0.1567], ["Si", 0.0, 0.3333, 0.1567], ["C", 1.0, 0.5, 0.1696], ["C", 0.1667, 0.8333, 0.1696], ["C", 0.0, 0.0, 0.1696], ["C", 0.1667, 0.3333, 0.1696], ["C", 0.3333, 0.6667, 0.1696], ["C", 0.3333, 0.1667, 0.1696], ["C", 0.5, 0.5, 0.1696], ["C", 0.6667, 0.8333, 0.1696], ["C", 0.5, 1.0, 0.1696], ["C", 0.6667, 0.3333, 0.1696], ["C", 0.8333, 0.6667, 0.1696], ["C", 0.8333, 0.1667, 0.1696], ["Si", 1.0, 0.5, 0.2089], ["Si", 0.1667, 0.8333, 0.2089], ["Si", 0.0, 0.0, 0.2089], ["Si", 0.1667, 0.3333, 0.2089], ["Si", 0.3333, 0.6667, 0.2089], ["Si", 0.3333, 0.1667, 0.2089], ["Si", 0.5, 0.5, 0.2089], ["Si", 0.6667, 0.8333, 0.2089], ["Si", 0.5, 1.0, 0.2089], ["Si", 0.6667, 0.3333, 0.2089], ["Si", 0.8333, 0.6667, 0.2089], ["Si", 0.8333, 0.1667, 0.2089], ["C", 0.1667, 0.6667, 0.222], ["C", 0.3333, 0.0, 0.222], ["C", 0.1667, 0.1667, 0.222], ["C", 0.3333, 0.5, 0.222], ["C", 0.5, 0.8333, 0.222], ["C", 0.5, 0.3333, 0.222], ["C", 0.6667, 0.6667, 0.222], ["C", 0.8333, 0.0, 0.222], ["C", 0.6667, 0.1667, 0.222], ["C", 0.8333, 0.5, 0.222], ["C", 0.0, 0.8333, 0.222], ["C", 0.0, 0.3333, 0.222], ["H", 0.1667, 0.6667, 0.2442], ["H", 0.3333, 0.0, 0.2442], ["H", 0.1667, 0.1667, 0.2442], ["H", 0.3333, 0.5, 0.2442], ["H", 0.5, 0.8333, 0.2442], ["H", 0.5, 0.3333, 0.2442], ["H", 0.6667, 0.6667, 0.2442], ["H", 0.8333, 0.0, 0.2442], ["H", 0.6667, 0.1667, 0.2442], ["H", 0.8333, 0.5, 0.2442], ["H", 0.0, 0.8333, 0.2442], ["H", 0.0, 0.3333, 0.2442], ["O", 0.8912, 0.6922, 0.9114], ["Nb", 0.4648, 0.3326, 0.9361], ["O", 0.4146, 0.6919, 0.9107], ["In", 0.3129, 0.504, 0.6289], ["O", 0.6752, 0.5326, 0.6548], ["O", 0.4977, 0.4722, 0.966], ["O", 0.3853, 0.4447, 0.8589], ["Nb", 0.8513, 0.0152, 0.6268], ["O", 0.6248, 0.5005, 0.7533], ["O", 0.2082, 0.9802, 0.7631], ["Nb", 0.8012, 0.4672, 0.6745], ["O", 0.6909, 0.0225, 0.6484], ["O", 0.8083, 0.6969, 0.724], ["O", 0.6808, 0.8373, 0.9665], ["O", 0.173, 0.8707, 0.9658], ["O", 0.2171, 0.8608, 0.7118], ["O", 0.2034, 0.8912, 0.9123], ["Nb", 0.2373, 0.1709, 0.7743], ["O", 0.5095, 0.5287, 0.6034], ["Nb", 0.5921, 0.3595, 0.7885], ["Nb", 0.6754, 0.6562, 0.6286], ["Nb", 0.6159, 0.657, 0.7313], ["O", 0.6921, 0.8381, 0.6019], ["O", 0.7767, 0.3934, 0.7661], ["O", 0.6559, 0.3093, 0.603], ["O", 0.4651, 0.901, 0.6844], ["O", 0.4865, 0.2278, 0.7549], ["O", 0.8314, 0.1888, 0.9661], ["Nb", 0.3107, 0.9641, 0.6788], ["O", 0.4675, 0.46, 0.9117], ["Nb", 0.1096, 0.6509, 0.6305], ["Nb", 0.034, 0.3871, 0.9372], ["O", 0.8522, 0.2833, 0.9192], ["O", 0.5546, 0.7234, 0.762], ["O", 0.0826, 0.5667, 0.9157], ["Nb", 0.4805, 0.8334, 0.7808], ["In", 0.2221, 0.6974, 0.8305], ["O", 0.008, 0.1376, 0.6473], ["O", 0.4245, 0.8895, 0.7482], ["O", 0.4216, 0.6997, 0.8133], ["O", 0.9991, 0.9842, 0.966], ["O", 0.817, 0.148, 0.6027], ["O", 0.892, 0.2175, 0.8205], ["O", 0.653, 0.8145, 0.7046], ["O", 0.7739, 0.3089, 0.6555], ["O", 0.3134, 0.1548, 0.6027], ["Nb", 0.6259, 0.1576, 0.6286], ["O", 0.9989, 0.507, 0.6019], ["O", 0.6452, 0.3089, 0.9665], ["O", 0.0672, 0.1135, 0.7872], ["O", 0.9579, 0.2976, 0.7647], ["O", 0.1941, 0.0329, 0.6588], ["Nb", 0.5881, 0.8454, 0.6716], ["O", 0.5283, 0.003, 0.966], ["O", 0.0099, 0.6739, 0.7552], ["O", 0.3192, 0.3316, 0.6493], ["O", 0.0046, 0.4947, 0.9659], ["O", 0.9993, 0.9637, 0.918], ["O", 0.6205, 0.5186, 0.8085], ["O", 0.1632, 0.5365, 0.6493], ["Nb", 0.672, 0.1744, 0.939], ["O", 0.4794, 0.1114, 0.6516], ["Nb", 0.1988, 0.1634, 0.6328], ["O", 0.1599, 0.3765, 0.9092], ["O", 0.1473, 0.8058, 0.6022], ["O", 0.2975, 0.8294, 0.794], ["O", 0.1406, 0.3364, 0.9647], ["Nb", 0.3235, 0.5113, 0.8881], ["O", 0.9989, 0.0118, 0.602], ["O", 0.5054, 0.6758, 0.6494], ["O", 0.0852, 0.5168, 0.8072], ["O", 0.3912, 0.2534, 0.8021], ["O", 0.177, 0.3212, 0.6028], ["Nb", 0.2173, 0.8205, 0.7514], ["O", 0.8291, 0.6803, 0.9661], ["O", 0.3306, 0.1668, 0.9666], ["O", 0.3754, 0.6987, 0.9652], ["O", 0.6792, 0.7817, 0.9187], ["O", 0.6632, 0.4049, 0.7056], ["O", 0.6504, 0.0069, 0.7882], ["O", 0.809, 0.6603, 0.6025], ["Nb", 0.7968, 0.2129, 0.7921], ["O", 0.3931, 0.1566, 0.6996], ["O", 0.3095, 0.6602, 0.6025], ["O", 0.7827, 0.8396, 0.6499], ["Nb", 0.0655, 0.7109, 0.8978], ["O", 0.6643, 0.2641, 0.8101], ["O", 0.5707, 0.2488, 0.9187], ["Nb", 0.1351, 0.4553, 0.7764], ["Nb", 0.4567, 0.3099, 0.7231], ["O", 0.2848, 0.1843, 0.9194], ["O", 0.928, 0.5124, 0.7063], ["Nb", 0.8406, 0.8072, 0.9368], ["O", 0.4731, 0.5071, 0.7118], ["O", 0.2256, 0.6217, 0.7551], ["O", 0.2717, 0.2668, 0.7388], ["O", 0.2749, 0.4055, 0.7869], ["O", 0.6041, 0.9964, 0.9192], ["O", 0.2569, 0.6009, 0.8653], ["O", 0.09, 0.7247, 0.8601], ["In", 0.4277, 0.5063, 0.8185], ["Nb", 0.5288, 0.8151, 0.9381], ["O", 0.2445, 0.8204, 0.6529], ["Nb", 0.1719, 0.0111, 0.9389], ["Nb", 0.8363, 0.5403, 0.7379], ["O", 0.515, 0.0101, 0.602], ["O", 0.9516, 0.6211, 0.6532]]}, "definitions": "The barrier for holes is the channel's valence edge less the insulator's, and that for electrons is the insulator's conduction edge less the channel's. By our own rule, the glass's valence edge passes over one filled level for every 20 anions, which in oxides usually puts it 0.2 to 0.7 eV under the highest, and with nitrogen can put it further. Its conduction edge passes over up to as many empty levels that are spread over fewer than ten atoms.", "run_times": ["r²SCAN and HSE06 on the channel's crystal (8 atoms): 8 s on 16 vCPUs (Intel Xeon).", "melt, quench and vibrations of the glass with PET-MAD, 6 runs (102 atoms): 1,873 to 2,025 s each on 4 vCPUs (AMD EPYC).", "r²SCAN relaxation of the glass in the DFT code, 6 runs (102 atoms): 203 to 1,631 s each on 16 vCPUs (Intel Xeon).", "levels of the glass in the DFT code, once with HSE06 and twice with dielectric-dependent PBE0, 6 runs (102 atoms): 338 to 811 s each on 16 vCPUs (AMD EPYC, Intel Xeon).", "melt and quench of the insulator on the channel with PET-MAD, 10 runs (275 atoms): 1,117 to 1,747 s each on 16 vCPUs (AMD EPYC, Intel Xeon).", "r²SCAN relaxation of the stack in the DFT code, 10 runs (371 atoms): 229 to 821 s each on 16 vCPUs (AMD EPYC, Intel Xeon)."]}